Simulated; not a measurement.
{"formula": "BaAgInF6", "space_group": "P312", "property": "Pockels effect", "method": {"name": "r²SCAN perturbation theory for χ⁽²⁾, the Raman tensors, the Born charges and the vibrations at Γ, in a clamped cell at 0 K and at low optical frequency", "program": "The DFT code, with our own scripts for combining those by Veithen, Gonze and Ghosez's formula", "known_error": "In our tests of χ⁽²⁾, from which the electrons' part follows, on 17 crystals with gaps over 1.5 eV in r²SCAN, a main entry was typically 15% from the one measured with infrared light and at worst 3 times it, in NaNO₂, and small entries were far rougher."}, "notes": ["The electrons' response keeps r²SCAN's own gap, which is about 2.9 eV on its k-mesh, though a mesh can miss the band edges. The electrons' part of r doesn't rest on the vibrations, and is given for its own best directions.", "The remaining notes are on the crystal's structure and ground state.", "r²SCAN puts Cu's and Ag's filled d levels too high, so such a compound's gap is typically 1 to 2 eV too narrow, and can close."], "structure": {"cell": {"a": 5.957, "c": 5.416}, "sites": [["Ag", "1a", 0, 0, 0], ["Ba", "1d", "1/3", "2/3", 0.5], ["In", "1e", "2/3", "1/3", 0], ["F", "6l", 0.3793, 0.0431, 0.7828]], "relaxed_in": "r²SCAN", "starting_structure": "a calculated one from the Alexandria database"}, "values": {"largest_r_pm_per_V": null, "largest_n3r_pm_per_V": null, "largest_n3r_over_the_permittivity_along_the_field_pm_per_V": null, "largest_electrons_part_pm_per_V": 0.22, "refractive_indices_for_light_polarised": {"across c": 1.506, "along c": 1.47}}, "ground_state": {"method": "r²SCAN", "program": "dft", "energy_above_hull_meV_per_atom": 64, "magnetic_order": "none"}, "notes_on_the_results": {"notes": ["No r is given. A polar vibration, at 17i cm⁻¹, is too near zero to tell whether the crystal would distort, since for such a vibration a real frequency under 23 cm⁻¹ can't be told from an imaginary one. That vibration's kinetic energy is 50% F, 28% Ag and 14% In."]}, "run_times": {"this_property": ["r²SCAN DFPT Raman tensors and χ⁽²⁾ with their ground state (9 atoms, 80 k-points, further k-points of its own for the field's response): 65 s on 16 vCPUs (Intel Xeon).", "r²SCAN DFPT Γ-point phonons, permittivity and Born charges with their ground state (9 atoms, 96 k-points, further k-points of its own for the field's response): 42 s on 16 vCPUs (Intel Xeon).", "Together these used 29 vCPU-minutes."]}}